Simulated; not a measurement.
{"formula": "Cs3Cu8Se6", "space_group": "C2/m", "property": "electric field gradients and quadrupole couplings", "method": {"name": "r²SCAN", "program": "dft", "known_error": "In our tests on 74 crystals, 83 quadrupole couplings of various elements lay typically 10% from the measured ones, and within 25% four times in five, though small ones can be far off."}, "caution": "Some of these results are doubtful; see the notes after them.", "structure": {"cell": {"a": 19.136, "b": 4.021, "c": 10.502, "beta": 108.73}, "sites": [["Cs", "2a", 0, 0, 0], ["Cs", "4i", 0.192, 0, 0.3081], ["Cu", "4i", 0.0178, 0, 0.6341], ["Cu", "4i", 0.197, 0, 0.9114], ["Cu", "4i", 0.3962, 0, 0.2172], ["Cu", "4i", 0.425, 0, 0.4633], ["Se", "4i", 0.1487, 0, 0.6548], ["Se", "4i", 0.3352, 0, 0.9827], ["Se", "4i", 0.4664, 0, 0.7009]], "relaxed_in": "r²SCAN", "starting_structure": "a measured one from the Crystallography Open Database"}, "values": {"sites": null}, "ground_state": {"method": "r²SCAN", "program": "dft", "energy_above_hull_meV_per_atom": 17, "magnetic_order": "none"}, "notes_on_the_results": {"notes": ["The gradients are for atoms at rest. Vzz is the tensor's principal value of largest size, in 10²¹ V/m², and η its asymmetry. C_Q is the size of eQVzz/h, for ⁶³Cu, which has spin 3/2 and Q = −220 mb (Stone, IAEA, INDC(NDS)-0833, 2021). A site's number counts its element's sites in the structure's order. None is given as a value, since a gradient at Cu didn't settle.", "At Cu1, Vzz = +5.10 towards a neighbouring Cu and η = 0.35, so ⁶³Cu has C_Q = 27.1 MHz and its NQR line at 13.9 MHz.", "The gradient at Cu2 didn't settle, since its Vzz of about +1.98 changes by 0.54 on a coarser mesh of k-points.", "At Cu3, Vzz = −3.33 at 27° to its shortest bond (to Se) and η = 0.16, so ⁶³Cu has C_Q = 17.7 MHz and its NQR line at 8.89 MHz.", "At Cu4, Vzz = +3.54 at 84° to its shortest bond (to Se) and η = 0.66, so ⁶³Cu has C_Q = 18.8 MHz and its NQR line at 10.1 MHz.", "By Löwdin's projections, Cu1's d orbitals hold 9.81 electrons, and dxy + dx²−y² − (dxz + dyz)/2 − dz² is −0.03, with z along the axis of Vzz; Cu3's d orbitals hold 9.82 electrons, and dxy + dx²−y² − (dxz + dyz)/2 − dz² is +0.03, with z along the axis of Vzz; Cu4's d orbitals hold 9.80 electrons, and dxy + dx²−y² − (dxz + dyz)/2 − dz² is −0.03, with z along the axis of Vzz. These counts move charge from anions to cations, so they compare only between sites with like neighbours, and to about 0.03 electron. A positive imbalance makes Vzz more positive, but uneven p orbitals, which aren't counted, often outweigh it.", "Vzz at other sites: Cs1 −7.42, Cs2 −9.06, Se1 −5.01, Se2 −6.45, Se3 +5.59 (with η = 0.80, so of unsure sign).", "At another element's site that isn't called unsure, a coarser mesh of k-points may change the gradient by up to a quarter, or by 0.04 × 10²¹ V/m² where it is small."]}, "run_times": {"this_property": ["r²SCAN single point with electric field gradients, 2 runs (17 atoms): 27 s (240 k-points) and 56 s (540 k-points) on 16 vCPUs (AMD EPYC).", "r²SCAN single point (17 atoms, 240 k-points): 39 s on 16 vCPUs (AMD EPYC).", "Together these used 33 vCPU-minutes."]}}